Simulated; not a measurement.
{"formula": "CaLa3Ti4O12", "space_group": "Pm", "property": "infrared spectrum", "method": {"name": "PBEsol+U (U = 4 eV on Ti), from the harmonic vibrations at Γ and the Born charges", "program": "dft", "known_error": "In our tests of r²SCAN on 200 measured infrared and Raman lines of 41 crystals, half of the frequencies were within 1.6% and nine in ten within 7%, soft ones worst, but no intensity was compared with a measurement; none of those tests was on a magnet or was in PBEsol+U."}, "notes": ["By symmetry, the optical modes are 58A′ + 59A″, seen in both Raman and infrared spectra.", "Only a few kinds of bond are examined in naming a mode's motion, so it may also stretch others.", "The lines are at their harmonic, transverse frequencies. Stability away from Γ wasn't calculated. Intensities are areas, averaged over directions and for a mole of the formula as it's written. A relative one has the largest as 100. Brackets give the direction of the field that is absorbed. Only the main shares of the kinetic energy are given.", "The remaining notes are on the crystal's structure and ground state.", "r²SCAN+U can choose the wrong magnetic order, or give one to a crystal that really has none.", "A U can give moments to a compound with one d electron that really has none, as it does the metal SrVO₃, and VO₂, whose ions really pair."], "caution": "Some of these results are doubtful; see the notes after them.", "structure": {"cell": {"a": 5.592, "b": 7.818, "c": 5.597, "beta": 90.84}, "sites": [["Ca", "1a", 0.0081, 0, 0.0062], ["La", "1a", 0.489, 0, 0.5035], ["La", "1b", 0.4983, 0.5, 0.4173], ["La", "1b", 0.9847, 0.5, 0.9208], ["Ti", "2c", 0.4943, 0.2453, 0.9602], ["Ti", "2c", 0.9935, 0.2445, 0.4598], ["O", "1a", 0.5824, 0, 0.9581], ["O", "1a", 0.92, 0, 0.43], ["O", "1b", 0.071, 0.5, 0.48], ["O", "1b", 0.4185, 0.5, 0.9604], ["O", "2c", 0.1968, 0.2042, 0.7459], ["O", "2c", 0.2834, 0.2123, 0.2528], ["O", "2c", 0.7063, 0.2905, 0.6684], ["O", "2c", 0.786, 0.2957, 0.1793]], "relaxed_in": "r²SCAN+U (U = 1.4 eV on Ti)", "starting_structure": "a guess, made by putting other elements into another crystal's structure, and relaxing or resizing it with learned potentials"}, "values": {"infrared_active_lines": 117, "strongest_line_cm-1": 342, "its_intensity_km_per_mol": 1860, "total_intensity_km_per_mol": 23587, "highest_polar_longitudinal_frequency_cm-1": 698, "lines": [{"frequency_cm-1": 70, "symmetry": "A″ (∥ b)", "relative_intensity": 0, "raman_active": true, "kinetic_energy": "La 83%"}, {"frequency_cm-1": 74, "symmetry": "A″ (∥ b)", "relative_intensity": 0, "raman_active": true, "kinetic_energy": "La 86%"}, {"frequency_cm-1": 85, "symmetry": "A″ (∥ b)", "relative_intensity": 0, "raman_active": true, "kinetic_energy": "La 82%"}, {"frequency_cm-1": 86, "symmetry": "A″ (∥ b)", "relative_intensity": 0, "raman_active": true, "kinetic_energy": "La 62%, Ca 18%, O 17%"}, {"frequency_cm-1": 87, "symmetry": "A′ (⊥ b)", "relative_intensity": 0, "raman_active": true, "kinetic_energy": "La 78%"}, {"frequency_cm-1": 93, "symmetry": "A″ (∥ b)", "relative_intensity": 0, "raman_active": true, "kinetic_energy": "La 72%"}, {"frequency_cm-1": 94, "symmetry": "A′ (⊥ b)", "relative_intensity": 1, "raman_active": true, "kinetic_energy": "La 88%"}, {"frequency_cm-1": 100, "symmetry": "A′ (⊥ b)", "relative_intensity": 2, "raman_active": true, "kinetic_energy": "La 81%"}, {"frequency_cm-1": 101, "symmetry": "A′ (⊥ b)", "relative_intensity": 0, "raman_active": true, "kinetic_energy": "La 94%"}, {"frequency_cm-1": 107, "symmetry": "A′ (⊥ b)", "relative_intensity": 0, "raman_active": true, "kinetic_energy": "La 87%"}, {"frequency_cm-1": 111, "symmetry": "A″ (∥ b)", "relative_intensity": 0, "raman_active": true, "kinetic_energy": "La 77%"}, {"frequency_cm-1": 121, "symmetry": "A′ (⊥ b)", "relative_intensity": 2, "raman_active": true, "kinetic_energy": "La 71%"}, {"frequency_cm-1": 124, "symmetry": "A′ (⊥ b)", "relative_intensity": 0, "raman_active": true, "kinetic_energy": "Ca 50%, La 26%, O 20%"}, {"frequency_cm-1": 128, "symmetry": "A′ (⊥ b)", "relative_intensity": 2, "raman_active": true, "kinetic_energy": "La 73%"}, {"frequency_cm-1": 131, "symmetry": "A′ (⊥ b)", "relative_intensity": 1, "raman_active": true, "kinetic_energy": "Ca 38%, O 36%, La 22%"}, {"frequency_cm-1": 134, "symmetry": "A″ (∥ b)", "relative_intensity": 0, "raman_active": true, "kinetic_energy": "La 66%, Ca 17%"}, {"frequency_cm-1": 141, "symmetry": "A″ (∥ b)", "relative_intensity": 2, "raman_active": true, "kinetic_energy": "La 71%, Ca 19%"}, {"frequency_cm-1": 150, "symmetry": "A″ (∥ b)", "relative_intensity": 47, "raman_active": true, "kinetic_energy": "O 55%, Ca 17%"}, {"frequency_cm-1": 156, "symmetry": "A″ (∥ b)", "relative_intensity": 6, "raman_active": true, "kinetic_energy": "O 48%, Ca 36%"}, {"frequency_cm-1": 159, "symmetry": "A′ (⊥ b)", "relative_intensity": 30, "raman_active": true, "kinetic_energy": "La 54%, O 23%, Ti 15%"}, {"frequency_cm-1": 164, "symmetry": "A″ (∥ b)", "relative_intensity": 3, "raman_active": true, "kinetic_energy": "O 59%, La 22%"}, {"frequency_cm-1": 165, "symmetry": "A′ (⊥ b)", "relative_intensity": 66, "raman_active": true, "kinetic_energy": "O 39%, La 32%, Ti 16%"}, {"frequency_cm-1": 167, "symmetry": "A″ (∥ b)", "relative_intensity": 0, "raman_active": true, "kinetic_energy": "O 39%, Ti 33%, La 26%"}, {"frequency_cm-1": 169, "symmetry": "A″ (∥ b)", "relative_intensity": 0, "raman_active": true, "kinetic_energy": "O 67%, Ca 16%"}, {"frequency_cm-1": 171, "symmetry": "A″ (∥ b)", "relative_intensity": 9, "raman_active": true, "kinetic_energy": "La 43%, O 31%, Ti 16%"}, {"frequency_cm-1": 171, "symmetry": "A′ (⊥ b)", "relative_intensity": 2, "raman_active": true, "kinetic_energy": "Ti 46%, O 43%"}, {"frequency_cm-1": 178, "symmetry": "A′ (⊥ b)", "relative_intensity": 0, "raman_active": true, "kinetic_energy": "Ti 44%, O 37%"}, {"frequency_cm-1": 184, "symmetry": "A″ (∥ b)", "relative_intensity": 0, "raman_active": true, "kinetic_energy": "O 61%, Ti 20%"}, {"frequency_cm-1": 190, "symmetry": "A″ (∥ b)", "relative_intensity": 4, "raman_active": true, "kinetic_energy": "Ti 41%, O 41%"}, {"frequency_cm-1": 191, "symmetry": "A″ (∥ b)", "relative_intensity": 5, "raman_active": true, "kinetic_energy": "Ti 51%, O 31%"}, {"frequency_cm-1": 193, "symmetry": "A″ (∥ b)", "relative_intensity": 0, "raman_active": true, "kinetic_energy": "Ti 45%, O 36%"}, {"frequency_cm-1": 194, "symmetry": "A′ (⊥ b)", "relative_intensity": 50, "raman_active": true, "kinetic_energy": "O 43%, Ca 32%"}, {"frequency_cm-1": 196, "symmetry": "A′ (⊥ b)", "relative_intensity": 9, "raman_active": true, "kinetic_energy": "O 77%"}, {"frequency_cm-1": 213, "symmetry": "A′ (⊥ b)", "relative_intensity": 5, "raman_active": true, "kinetic_energy": "O 58%, Ca 27%"}, {"frequency_cm-1": 221, "symmetry": "A′ (⊥ b)", "relative_intensity": 2, "raman_active": true, "kinetic_energy": "Ti 57%, O 35%"}, {"frequency_cm-1": 223, "symmetry": "A′ (⊥ b)", "relative_intensity": 0, "raman_active": true, "kinetic_energy": "O 63%, Ti 33%"}, {"frequency_cm-1": 230, "symmetry": "A″ (∥ b)", "relative_intensity": 0, "raman_active": true, "kinetic_energy": "O 57%, Ca 30%"}, {"frequency_cm-1": 233, "symmetry": "A″ (∥ b)", "relative_intensity": 0, "raman_active": true, "kinetic_energy": "Ti 86%"}, {"frequency_cm-1": 236, "symmetry": "A′ (⊥ b)", "relative_intensity": 5, "raman_active": true, "kinetic_energy": "Ti 53%, O 43%"}, {"frequency_cm-1": 237, "symmetry": "A′ (⊥ b)", "relative_intensity": 2, "raman_active": true, "kinetic_energy": "O 95%"}, {"frequency_cm-1": 239, "symmetry": "A′ (⊥ b)", "relative_intensity": 1, "raman_active": true, "kinetic_energy": "O 50%, Ti 48%"}, {"frequency_cm-1": 239, "symmetry": "A″ (∥ b)", "relative_intensity": 0, "raman_active": true, "kinetic_energy": "O 68%, Ti 28%"}, {"frequency_cm-1": 252, "symmetry": "A′ (⊥ b)", "relative_intensity": 3, "raman_active": true, "kinetic_energy": "O 80%, Ti 17%"}, {"frequency_cm-1": 253, "symmetry": "A″ (∥ b)", "relative_intensity": 2, "raman_active": true, "kinetic_energy": "O 65%, Ti 28%"}, {"frequency_cm-1": 258, "symmetry": "A′ (⊥ b)", "relative_intensity": 0, "raman_active": true, "kinetic_energy": "O 71%, Ti 27%"}, {"frequency_cm-1": 261, "symmetry": "A′ (⊥ b)", "relative_intensity": 2, "raman_active": true, "kinetic_energy": "O 62%, Ti 35%"}, {"frequency_cm-1": 262, "symmetry": "A″ (∥ b)", "relative_intensity": 2, "raman_active": true, "kinetic_energy": "O 79%"}, {"frequency_cm-1": 263, "symmetry": "A″ (∥ b)", "relative_intensity": 0, "raman_active": true, "kinetic_energy": "O 77%, Ti 18%"}, {"frequency_cm-1": 269, "symmetry": "A′ (⊥ b)", "relative_intensity": 0, "raman_active": true, "kinetic_energy": "O 73%, Ti 19%"}, {"frequency_cm-1": 277, "symmetry": "A″ (∥ b)", "relative_intensity": 0, "raman_active": true, "kinetic_energy": "O 79%"}, {"frequency_cm-1": 286, "symmetry": "A′ (⊥ b)", "relative_intensity": 35, "raman_active": true, "kinetic_energy": "O 66%, Ti 32%"}, {"frequency_cm-1": 286, "symmetry": "A″ (∥ b)", "relative_intensity": 0, "raman_active": true, "kinetic_energy": "O 61%, Ti 36%"}, {"frequency_cm-1": 288, "symmetry": "A″ (∥ b)", "relative_intensity": 16, "raman_active": true, "kinetic_energy": "O 60%, Ti 38%"}, {"frequency_cm-1": 291, "symmetry": "A′ (⊥ b)", "relative_intensity": 38, "raman_active": true, "kinetic_energy": "O 62%, Ti 32%"}, {"frequency_cm-1": 303, "symmetry": "A″ (∥ b)", "relative_intensity": 30, "raman_active": true, "kinetic_energy": "O 57%, Ti 40%"}, {"frequency_cm-1": 305, "symmetry": "A″ (∥ b)", "relative_intensity": 6, "raman_active": true, "kinetic_energy": "O 71%, Ti 22%"}, {"frequency_cm-1": 305, "symmetry": "A′ (⊥ b)", "relative_intensity": 20, "raman_active": true, "kinetic_energy": "O 84%"}, {"frequency_cm-1": 312, "symmetry": "A″ (∥ b)", "relative_intensity": 14, "raman_active": true, "kinetic_energy": "O 75%, Ti 19%"}, {"frequency_cm-1": 314, "symmetry": "A′ (⊥ b)", "relative_intensity": 2, "raman_active": true, "kinetic_energy": "O 78%, Ti 17%"}, {"frequency_cm-1": 315, "symmetry": "A′ (⊥ b)", "relative_intensity": 50, "raman_active": true, "kinetic_energy": "O 71%, Ti 26%"}, {"frequency_cm-1": 315, "symmetry": "A″ (∥ b)", "relative_intensity": 0, "raman_active": true, "kinetic_energy": "O 65%, Ti 29%"}, {"frequency_cm-1": 319, "symmetry": "A″ (∥ b)", "relative_intensity": 9, "raman_active": true, "kinetic_energy": "O 58%, Ti 36%"}, {"frequency_cm-1": 322, "symmetry": "A″ (∥ b)", "relative_intensity": 20, "raman_active": true, "kinetic_energy": "O 70%, Ti 28%"}, {"frequency_cm-1": 325, "symmetry": "A′ (⊥ b)", "relative_intensity": 22, "raman_active": true, "kinetic_energy": "O 68%, Ti 27%"}, {"frequency_cm-1": 330, "symmetry": "A′ (⊥ b)", "relative_intensity": 24, "raman_active": true, "kinetic_energy": "O 82%, Ti 15%"}, {"frequency_cm-1": 333, "symmetry": "A″ (∥ b)", "relative_intensity": 61, "raman_active": true, "kinetic_energy": "O 75%, Ti 22%"}, {"frequency_cm-1": 335, "symmetry": "A′ (⊥ b)", "relative_intensity": 17, "raman_active": true, "kinetic_energy": "O 77%, Ti 21%"}, {"frequency_cm-1": 336, "symmetry": "A′ (⊥ b)", "relative_intensity": 67, "raman_active": true, "kinetic_energy": "O 72%, Ti 26%"}, {"frequency_cm-1": 337, "symmetry": "A″ (∥ b)", "relative_intensity": 12, "raman_active": true, "kinetic_energy": "O 84%"}, {"frequency_cm-1": 342, "symmetry": "A′ (⊥ b)", "relative_intensity": 100, "raman_active": true, "kinetic_energy": "O 53%, Ti 45%"}, {"frequency_cm-1": 347, "symmetry": "A″ (∥ b)", "relative_intensity": 2, "raman_active": true, "kinetic_energy": "O 89%"}, {"frequency_cm-1": 349, "symmetry": "A′ (⊥ b)", "relative_intensity": 10, "raman_active": true, "kinetic_energy": "O 85%"}, {"frequency_cm-1": 351, "symmetry": "A″ (∥ b)", "relative_intensity": 0, "raman_active": true, "kinetic_energy": "O 81%"}, {"frequency_cm-1": 359, "symmetry": "A″ (∥ b)", "relative_intensity": 0, "raman_active": true, "kinetic_energy": "O 69%, Ti 29%"}, {"frequency_cm-1": 367, "symmetry": "A″ (∥ b)", "relative_intensity": 20, "raman_active": true, "kinetic_energy": "Ti 80%, O 20%", "motion": "stretches Ti–O"}, {"frequency_cm-1": 370, "symmetry": "A″ (∥ b)", "relative_intensity": 17, "raman_active": true, "kinetic_energy": "Ti 82%, O 16%", "motion": "stretches Ti–O"}, {"frequency_cm-1": 375, "symmetry": "A′ (⊥ b)", "relative_intensity": 52, "raman_active": true, "kinetic_energy": "Ti 63%, O 35%"}, {"frequency_cm-1": 379, "symmetry": "A′ (⊥ b)", "relative_intensity": 0, "raman_active": true, "kinetic_energy": "O 57%, Ti 41%"}, {"frequency_cm-1": 390, "symmetry": "A′ (⊥ b)", "relative_intensity": 1, "raman_active": true, "kinetic_energy": "O 96%"}, {"frequency_cm-1": 403, "symmetry": "A″ (∥ b)", "relative_intensity": 0, "raman_active": true, "kinetic_energy": "O 93%"}, {"frequency_cm-1": 406, "symmetry": "A′ (⊥ b)", "relative_intensity": 0, "raman_active": true, "kinetic_energy": "O 82%, Ti 16%"}, {"frequency_cm-1": 410, "symmetry": "A′ (⊥ b)", "relative_intensity": 4, "raman_active": true, "kinetic_energy": "Ti 49%, O 47%"}, {"frequency_cm-1": 413, "symmetry": "A″ (∥ b)", "relative_intensity": 0, "raman_active": true, "kinetic_energy": "Ti 58%, O 36%"}, {"frequency_cm-1": 417, "symmetry": "A′ (⊥ b)", "relative_intensity": 3, "raman_active": true, "kinetic_energy": "Ti 49%, O 45%"}, {"frequency_cm-1": 426, "symmetry": "A′ (⊥ b)", "relative_intensity": 5, "raman_active": true, "kinetic_energy": "Ti 49%, O 45%"}, {"frequency_cm-1": 429, "symmetry": "A″ (∥ b)", "relative_intensity": 4, "raman_active": true, "kinetic_energy": "Ti 51%, O 42%"}, {"frequency_cm-1": 439, "symmetry": "A′ (⊥ b)", "relative_intensity": 15, "raman_active": true, "kinetic_energy": "Ti 47%, O 46%"}, {"frequency_cm-1": 456, "symmetry": "A″ (∥ b)", "relative_intensity": 0, "raman_active": true, "kinetic_energy": "O 89%"}, {"frequency_cm-1": 465, "symmetry": "A′ (⊥ b)", "relative_intensity": 4, "raman_active": true, "kinetic_energy": "O 96%"}, {"frequency_cm-1": 469, "symmetry": "A″ (∥ b)", "relative_intensity": 0, "raman_active": true, "kinetic_energy": "O 99%"}, {"frequency_cm-1": 473, "symmetry": "A′ (⊥ b)", "relative_intensity": 13, "raman_active": true, "kinetic_energy": "O 95%", "motion": "stretches Ti–O"}, {"frequency_cm-1": 475, "symmetry": "A″ (∥ b)", "relative_intensity": 4, "raman_active": true, "kinetic_energy": "O 95%", "motion": "stretches Ti–O"}, {"frequency_cm-1": 480, "symmetry": "A″ (∥ b)", "relative_intensity": 0, "raman_active": true, "kinetic_energy": "O 94%", "motion": "stretches Ti–O"}, {"frequency_cm-1": 485, "symmetry": "A′ (⊥ b)", "relative_intensity": 1, "raman_active": true, "kinetic_energy": "O 97%", "motion": "stretches Ti–O"}, {"frequency_cm-1": 487, "symmetry": "A′ (⊥ b)", "relative_intensity": 0, "raman_active": true, "kinetic_energy": "O 95%", "motion": "stretches Ti–O"}, {"frequency_cm-1": 496, "symmetry": "A′ (⊥ b)", "relative_intensity": 4, "raman_active": true, "kinetic_energy": "O 94%", "motion": "stretches Ti–O"}, {"frequency_cm-1": 498, "symmetry": "A″ (∥ b)", "relative_intensity": 7, "raman_active": true, "kinetic_energy": "O 86%", "motion": "stretches Ti–O"}, {"frequency_cm-1": 501, "symmetry": "A″ (∥ b)", "relative_intensity": 0, "raman_active": true, "kinetic_energy": "O 98%", "motion": "stretches Ti–O"}, {"frequency_cm-1": 504, "symmetry": "A″ (∥ b)", "relative_intensity": 0, "raman_active": true, "kinetic_energy": "O 89%", "motion": "stretches Ti–O"}, {"frequency_cm-1": 505, "symmetry": "A′ (⊥ b)", "relative_intensity": 0, "raman_active": true, "kinetic_energy": "O 90%", "motion": "stretches Ti–O"}, {"frequency_cm-1": 509, "symmetry": "A″ (∥ b)", "relative_intensity": 3, "raman_active": true, "kinetic_energy": "O 86%", "motion": "stretches Ti–O"}, {"frequency_cm-1": 510, "symmetry": "A′ (⊥ b)", "relative_intensity": 22, "raman_active": true, "kinetic_energy": "O 88%", "motion": "stretches Ti–O"}, {"frequency_cm-1": 513, "symmetry": "A″ (∥ b)", "relative_intensity": 69, "raman_active": true, "kinetic_energy": "O 92%", "motion": "stretches Ti–O"}, {"frequency_cm-1": 518, "symmetry": "A′ (⊥ b)", "relative_intensity": 72, "raman_active": true, "kinetic_energy": "O 87%", "motion": "stretches Ti–O"}, {"frequency_cm-1": 527, "symmetry": "A′ (⊥ b)", "relative_intensity": 32, "raman_active": true, "kinetic_energy": "O 95%", "motion": "stretches Ti–O"}, {"frequency_cm-1": 529, "symmetry": "A″ (∥ b)", "relative_intensity": 19, "raman_active": true, "kinetic_energy": "O 91%", "motion": "stretches Ti–O"}, {"frequency_cm-1": 535, "symmetry": "A′ (⊥ b)", "relative_intensity": 22, "raman_active": true, "kinetic_energy": "O 82%, Ti 17%", "motion": "stretches Ti–O"}, {"frequency_cm-1": 537, "symmetry": "A′ (⊥ b)", "relative_intensity": 27, "raman_active": true, "kinetic_energy": "O 89%", "motion": "stretches Ti–O"}, {"frequency_cm-1": 538, "symmetry": "A″ (∥ b)", "relative_intensity": 0, "raman_active": true, "kinetic_energy": "O 79%, Ti 21%", "motion": "stretches Ti–O"}, {"frequency_cm-1": 538, "symmetry": "A″ (∥ b)", "relative_intensity": 1, "raman_active": true, "kinetic_energy": "O 77%, Ti 23%", "motion": "stretches Ti–O"}, {"frequency_cm-1": 637, "symmetry": "A″ (∥ b)", "relative_intensity": 0, "raman_active": true, "kinetic_energy": "O 98%", "motion": "stretches Ti–O"}, {"frequency_cm-1": 638, "symmetry": "A″ (∥ b)", "relative_intensity": 6, "raman_active": true, "kinetic_energy": "O 97%", "motion": "stretches Ti–O"}, {"frequency_cm-1": 669, "symmetry": "A″ (∥ b)", "relative_intensity": 3, "raman_active": true, "kinetic_energy": "O 98%", "motion": "stretches Ti–O"}, {"frequency_cm-1": 671, "symmetry": "A′ (⊥ b)", "relative_intensity": 0, "raman_active": true, "kinetic_energy": "O 100%", "motion": "stretches Ti–O"}, {"frequency_cm-1": 675, "symmetry": "A′ (⊥ b)", "relative_intensity": 0, "raman_active": true, "kinetic_energy": "O 100%", "motion": "stretches Ti–O"}, {"frequency_cm-1": 687, "symmetry": "A′ (⊥ b)", "relative_intensity": 0, "raman_active": true, "kinetic_energy": "O 100%", "motion": "stretches Ti–O"}, {"frequency_cm-1": 698, "symmetry": "A″ (∥ b)", "relative_intensity": 0, "raman_active": true, "kinetic_energy": "O 100%", "motion": "stretches Ti–O"}]}, "ground_state": {"method": "r²SCAN+U", "program": "dft", "energy_above_hull_meV_per_atom": 4, "magnetic_order": "antiferromagnetic"}, "notes_on_the_results": {"notes": ["Those differ slightly, which adds to the error of any difference between the runs, and can by itself fail a check.", "In r²SCAN+U the gap is under 0.3 eV, so the crystal was relaxed again in PBEsol+U, with a U of 4 eV on Ti. These results are for that crystal, and the structure that is given is the one from which it began. The new cell is 0.1% smaller, with the space group Pc, and its gap on the k-mesh is 1.72 eV. Any axes, sites and symmetries in these results are that group's.", "The Born charges, as means over directions and each element's atoms, are 2.57 for Ca, 4.31 for La, 4.21 for Ti and −2.70 for O. A line's dipole needn't follow from the mean Born charges, since their principal values run from 3.04 to 6.07 for Ti and from −4.09 to −1.61 for O.", "In PBEsol+U the crystal relaxed again into space group Pc. So the given structure's own values may differ."]}, "run_times": {"this_property": ["PBEsol+U single point (40 atoms, 3×3×3 k-mesh, spin-polarised): 56 s on 16 vCPUs (AMD EPYC).", "PBEsol+U search for the lowest filling of the orbitals, 2 runs (40 atoms, 8 k-points, spin-polarised, light settings): 11 to 13 min each on 4 vCPUs.", "PBEsol+U single point, 4 runs (40 atoms, spin-polarised): from 25 s (3×3×3 k-mesh) to 1.9 min (90 k-points) on 16 vCPUs (AMD EPYC), summing to 3.4 min.", "PBEsol+U relaxation, 2 runs (40 atoms, spin-polarised): 32 s (3×3×3 k-mesh, 2 steps) and 3.6 min (36 k-points, 13 steps) on 16 vCPUs (AMD EPYC).", "PBEsol+U single point with band energies, 2 runs (40 atoms, 90 k-points, spin-polarised): 1.8 min (bands at 45 k-points) and 2.3 min (bands at 89 k-points) on 16 vCPUs (AMD EPYC).", "PBEsol+U DFPT Γ-point phonons, permittivity and Born charges with their ground state (40 atoms, 36 k-points, further k-points of its own for the field's response, spin-polarised): 42 min on 16 vCPUs (AMD EPYC).", "Together these used 16 vCPU-hours."]}}